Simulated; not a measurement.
{"title": "Sb dissolved in AuAl₂", "series": ["Guests in AuAl₂, on the Al site", "Guests in AuAl₂, on the Au site", "Sb in intermetallic compounds, on a host atom's site"], "method": "Plane-wave PAW DFT in our DFT code, in a neutral periodic cell of the ideal crystal, of fixed size, at 0 K, with no zero-point energy or spin–orbit coupling. The learned potential PET-MAD-S 1.6 proposed starting structures, and gives none of the values. r²SCAN relaxed them with quicker settings: a 2×2×2 k-mesh, a smearing of 0.2 eV, coarser grids, larger cores for a host's late metals, and plane waves that fade out around 390 eV. r²SCAN's energies are single points at those structures, on a 6×6×6 mesh (interpolated from a coarser one) with that cutoff at 450 eV and a search for lower electronic and magnetic states, and are extrapolated from a smearing of 0.1 eV to none. PBEsol, RPBE and optB86b-vdW gave single points on the coarse mesh, with spin only where r²SCAN has moments and with those structures stretched to each one's own lattice, and take r²SCAN's correction for the mesh.", "definitions": "A solution energy is that of putting one guest atom in the crystal, and is positive where that costs energy. The guest comes from rhombohedral Sb. A removed host atom goes to a reservoir at either of two limits. Each is where the host meets that pure element (face-centred cubic Au; face-centred cubic Al) or, if that comes first, where the other element's vacancies cost nothing. Each method has its own limits, which are named as in r²SCAN. These are outer bounds, which ignore antisites, the host's other compounds and any that the guest would form. A relaxation volume is by how much the defect would swell a free crystal, from the cell's pressure. The strain energy is roughly what that swelling would take off the solution energy, and hasn't been taken off. A route's highest saddle includes the making of any vacancy, and so is its activation energy in equilibrium, along its easiest direction. Routes and sites that aren't listed aren't compared, and may be lower.", "known_errors": "These solution energies haven't been checked against measurements. In compounds, activation energies were on average 51% off the measured ones, and 9 of 10 were too high. That misses our mark for the values. In tests, a final mesh 1.6 times as dense moved 9 solution energies by 0.03 eV on average (0.9% of their size, and 0.06 eV at most). Cells of twice the size moved 15 solution energies by 0.05 eV on average (1.4% of their size, and 0.19 eV at most). VASP in our DFT code's place moved 9 solution energies by 0.01 eV on average (0.3% of their size, and 0.03 eV at most).", "host": {"name": "AuAl₂", "structure": "fluorite", "space_group": "Fm-3m (225)", "r²SCAN lattice constants, Å": [6.012, 6.012, 6.012], "r²SCAN bulk modulus, GPa": 118, "supercell": "96 sites, at least 12.02 Å from their images", "formation energy, eV per atom": {"r²SCAN": -0.48, "PBEsol": -0.45, "RPBE": -0.42, "optB86b-vdW": -0.44}, "r²SCAN mean Bader charges, e": {"Au": -3.81, "Al": 1.9}, "r²SCAN chemical potentials, in eV from the pure elements'": {"Au-rich": {"Au": 0.0, "Al": -0.73}, "Al-rich": {"Au": -1.45, "Al": 0.0}}}, "sites": {"on the Au site": {"solution energy, eV": {"against pure Au": {"r²SCAN": 1.87, "PBEsol": 2.05, "RPBE": 2.14, "optB86b-vdW": 2.11}, "Au-rich": {"r²SCAN": 1.87, "PBEsol": 2.05, "RPBE": 2.14, "optB86b-vdW": 2.11}, "Al-rich": {"r²SCAN": 0.42, "PBEsol": 0.69, "RPBE": 0.88, "optB86b-vdW": 0.79}}, "agreement": "r²SCAN, PBEsol, RPBE and optB86b-vdW put its value against pure Au from 1.87 to 2.14 eV, a spread of 14% of r²SCAN's value.", "in r²SCAN": {"guest's nearest atoms' distances, Å": {"Al": [2.83, 2.83, 2.83, 2.83, 2.83, 2.83, 2.83, 2.83]}, "guest's Bader charge, e": -2.18, "guest's Bader volume, Å³": 38.9, "guest's moment, μB": 0.0, "relaxation volume, Å³": 12.4, "those distances in the perfect crystal, Å": {"Al": [2.6, 2.6, 2.6, 2.6, 2.6, 2.6, 2.6, 2.6]}, "guest's distance from the site, Å": 0.0, "largest move of a host atom, Å": 0.23, "strain energy of the fixed cell, eV": 0.03, "atoms around the guest (x y z from it, Å)": "Al 1.64 -1.64 -1.64; Al -1.64 -1.64 1.64; Al -1.64 1.64 -1.64; Al 1.64 -1.64 1.64; Al 1.64 1.64 1.64; Al -1.64 -1.64 -1.64; Al -1.64 1.64 1.64; Al 1.64 1.64 -1.64"}}, "on the Al site": {"solution energy, eV": {"against pure Al": {"r²SCAN": 1.32, "PBEsol": 1.24, "RPBE": 1.36, "optB86b-vdW": 1.4}, "Au-rich": {"r²SCAN": 0.59, "PBEsol": 0.56, "RPBE": 0.73, "optB86b-vdW": 0.74}, "Al-rich": {"r²SCAN": 1.32, "PBEsol": 1.24, "RPBE": 1.36, "optB86b-vdW": 1.4}}, "agreement": "r²SCAN, PBEsol, RPBE and optB86b-vdW put its value against pure Al from 1.24 to 1.40 eV, a spread of 12% of r²SCAN's value.", "in r²SCAN": {"guest's nearest atoms' distances, Å": {"Au": [2.71, 2.71, 2.71, 2.71], "Al": [3.09, 3.09, 3.09, 3.09, 3.09, 3.09]}, "guest's Bader charge, e": 0.12, "guest's Bader volume, Å³": 24.1, "guest's moment, μB": 0.0, "relaxation volume, Å³": 9.7, "those distances in the perfect crystal, Å": {"Au": [2.6, 2.6, 2.6, 2.6], "Al": [3.01, 3.01, 3.01, 3.01, 3.01, 3.01]}, "guest's distance from the site, Å": 0.0, "largest move of a host atom, Å": 0.11, "strain energy of the fixed cell, eV": 0.02, "atoms around the guest (x y z from it, Å)": "Au 1.57 -1.57 -1.57; Au -1.57 -1.57 1.57; Au -1.57 1.57 -1.56; Au 1.57 1.57 1.57; Al 0.00 0.00 -3.09; Al 0.00 -3.09 0.00; Al 3.09 0.00 0.00; Al -3.09 0.00 0.00; Al 0.00 3.09 0.00; Al 0.00 0.00 3.09"}}}, "compared": {"Au-rich": {"lowest of these sites": {"r²SCAN": "Al site", "PBEsol": "Al site", "RPBE": "Al site", "optB86b-vdW": "Al site"}, "each route's highest saddle over the guest on its lowest site, eV": {"by Al vacancies": {"r²SCAN": 1.93, "PBEsol": 1.78, "RPBE": 1.28, "optB86b-vdW": 1.51}}}, "Al-rich": {"lowest of these sites": {"r²SCAN": "Au site", "PBEsol": "Au site", "RPBE": "Au site", "optB86b-vdW": "Au site"}, "each route's highest saddle over the guest on its lowest site, eV": {"by Al vacancies": {"r²SCAN": 3.56, "PBEsol": 3.0, "RPBE": 2.38, "optB86b-vdW": 2.78}}}}, "run_times": ["r²SCAN relaxation of the perfect supercell, in our DFT code (96 atoms): 43 s on 16 vCPUs (AMD EPYC).", "r²SCAN single points at the full cutoff, on the fine mesh with a search for lower electronic states, and on the coarse mesh, in our DFT code, 3 runs (96 atoms): 24 to 32 s each on one H100.", "single points in PBEsol, RPBE, optB86b-vdW, in our DFT code, 3 runs (96 atoms): 9 to 12 s each on one H100.", "relaxations of a reference crystal or molecule in each functional, in our DFT code, 8 runs (1 to 6 atoms): 5 to 57 s each on 8 vCPUs (AMD EPYC, Intel Xeon).", "a search for single sites' forms with the learned potential PET-MAD-S 1.6, which only proposes structures, 2 runs (96 atoms): 59 to 60 s each on 4 vCPUs (AMD EPYC).", "r²SCAN relaxations of one site, in our DFT code, 2 runs (96 atoms): 52 to 55 s each on 8 vCPUs (AMD EPYC 9755)."]}